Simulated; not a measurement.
{"material": "amorphous SiO₂/largely crystalline HfO₂ with an oxide layer of 50% Ca and 50% Y", "family": "dipole layers between amorphous silica and largely crystalline hafnia", "design": {"dopant": "Ca", "codopant": "Y", "share": 50}, "added_cations_1e14_per_cm2": {"Ca": 3.63, "Y": 3.63}, "method": "Learned potentials made this structure. NEP89 quenched the two films, and PET-MAD relaxed them, and then, with every mass set to 25 u, melted the middle of the stack at 5000 K, held it at 3200 K for 4.5 ps, cooled it to 1400 K in 9 ps and then to 100 K, and relaxed it. r²SCAN at 500 eV (PAW, Γ point, dipole correction) then relaxed it for up to 12 steps, towards 0.12 eV/Å. Atoms tagged 0 stayed where the potentials put them, and those tagged 2 moved as one body. The undoped stacks' and crystalline oxides' values were calculated beforehand in the DFT code, with the same PAW files. A threshold shift is the vacuum step of a blank, which is the same stack with a layer of HfO₂, less this stack's.", "check_against_measurements": "This method missed its check: for six elements, differences between mean shifts were 0.32 V off, where 0.25 was allowed and predicting no change gives 0.44. That supports a large change's direction, and not its size. The other quantities are unchecked. No measured shift was compared for Ca. Measured with Y alone, in other stacks: −0.14 V for 0.1 nm of its oxide, and −0.22 V for 0.7 nm (Zheng et al., IEEE Transactions on Electron Devices, 2022).", "limits": "There is no silicon channel, gate metal or fixed charge, and the layer was put at the interface by hand. The potentials have no explicit long-range electrostatics. PET-MAD's energies favour large dipoles more than r²SCAN's do, so it probably exaggerates differences between layers. The slab's free faces can set its gap. The melt's height is fixed by an assumed volume for each oxide, which the added thickness mostly repeats.", "note": "This is one small glass. Its step scatters from glass to glass by 0.6 to 1.2 V, depending on the layer, so only the mean of many is a prediction. A state's shares are as the DFT code divides it among the atoms, and another division would give other shares.", "zero_of_the_shifts": "The blank only adds HfO₂ to HfO₂, which should shift nothing, yet its vacuum step lies 0.26 ± 0.05 V from that of the stack with no layer, for an unknown cause. So the zero of these shifts is unsure by about that much, and those from the blank were mostly more negative than the measured ones.", "threshold_shift_of_all_cells_V": {"mean": -0.735, "standard_error": 0.08, "cells": 128, "mean_from_the_stack_with_no_layer": -0.47}, "r2SCAN": {"vacuum_step_hafnia_less_silica_eV": -1.124, "slab_gap_eV": 4.199, "highest_filled_state_shares": {"Si": 0.0, "O": 0.94, "Hf": 0.03, "Ca": 0.01, "Y": 0.01}, "lowest_empty_state_shares": {"Si": 0.0, "O": 0.4, "Hf": 0.6, "Ca": 0.0, "Y": 0.0}, "threshold_shift_V": -0.117, "largest_force_left_eV_per_angstrom": 0.105, "dopants": {"Ca": {"effective_coordination_number": 5.16, "oxygen_bond_angstrom": 2.364, "share_of_its_oxygens_on_Si": 0.41, "share_of_its_oxygens_on_Hf": 0.59}, "Y": {"effective_coordination_number": 6.01, "oxygen_bond_angstrom": 2.317, "share_of_its_oxygens_on_Si": 0.43, "share_of_its_oxygens_on_Hf": 0.57}}, "Si_O_Si_bridges": 44, "oxygens_on_one_Si": 8, "O_O_bonds": 0}, "structure_from_the_learned_potentials": {"cell_angstrom": [10.5, 10.5, 29.0], "elements": "Si Si O O O O Si Si O Si Si Si O O Si O O O O O Si Si Si O Si Si O O Si Si O Si O O O O O Si Si O O O O O O O O O O O Si O Si O O O Si O O O Si O O O O O O O O Si Si O O O O O Hf Hf Hf O O O Hf O O O O O Hf O Hf O Hf O O O O Hf O O Hf O Hf Hf Hf O O Hf Hf O Hf O O O O O Hf O O O O O Hf Hf Hf O Hf O Hf O O O O O O Hf O O O O O Hf O Hf O O O Ca Y O Ca O Ca O O Y O Y Ca O Y O", "tags": "111011101000100000101010100111110001000011100110010010100101111001100101112111111212122221212121122212221112112222121112212121122211112222221121111111111111111111", "positions_angstrom": [[10.094, 9.124, 13.128], [8.146, 1.062, 9.289], [1.911, 5.74, 9.66], [2.651, 1.291, 7.304], [3.704, 7.692, 13.514], [8.249, 2.03, 13.32], [4.401, 8.042, 12.111], [8.625, 1.405, 6.195], [7.647, 6.86, 12.889], [2.862, 2.906, 7.235], [1.826, 6.92, 8.588], [10.411, 3.842, 6.145], [4.774, 4.885, 13.345], [6.499, 3.457, 7.468], [7.624, 4.631, 7.512], [4.256, 3.054, 6.313], [7.015, 5.874, 6.688], [8.949, 10.359, 5.772], [4.77, 6.665, 11.32], [7.37, 8.236, 5.647], [0.341, 0.438, 10.997], [3.783, 0.12, 7.342], [2.472, 4.276, 10.024], [3.461, 9.398, 6.311], [7.377, 8.254, 12.045], [7.291, 8.768, 8.853], [8.755, 1.414, 7.838], [7.97, 4.541, 14.112], [8.673, 3.512, 13.009], [7.478, 3.939, 10.323], [0.636, 1.504, 12.207], [4.884, 5.089, 11.776], [2.096, 7.242, 5.442], [6.136, 8.044, 7.963], [7.091, 1.838, 5.709], [2.212, 3.194, 13.492], [9.135, 4.276, 7.058], [0.604, 6.722, 5.929], [6.324, 7.329, 6.499], [3.176, 3.6, 8.693], [10.393, 10.188, 14.348], [0.086, 7.707, 13.658], [7.405, 2.365, 9.892], [7.843, 4.937, 9.076], [9.776, 2.42, 5.563], [7.529, 8.155, 10.395], [1.648, 8.341, 9.344], [1.421, 3.504, 6.728], [3.222, 7.095, 7.764], [8.591, 4.048, 11.486], [3.409, 7.758, 6.286], [8.639, 8.682, 7.894], [7.71, 6.169, 14.377], [4.869, 7.239, 5.777], [3.456, 9.01, 11.198], [10.0, 7.893, 5.664], [8.78, 8.806, 6.245], [1.694, 0.324, 10.107], [7.026, 10.352, 9.101], [6.118, 4.406, 11.007], [1.04, 3.08, 12.42], [6.376, 6.398, 15.247], [1.244, 3.577, 10.867], [5.224, 0.85, 7.117], [3.758, 9.966, 8.803], [10.294, 3.779, 13.305], [3.59, 4.371, 11.138], [0.204, 5.249, 5.308], [0.657, 6.54, 7.546], [2.646, 9.512, 9.888], [5.748, 2.313, 6.596], [9.453, 0.712, 10.213], [3.824, 5.969, 15.962], [6.291, 2.536, 20.028], [7.92, 2.499, 23.686], [3.407, 2.381, 16.285], [7.616, 2.63, 17.739], [5.01, 4.107, 19.495], [5.013, 7.856, 19.598], [3.957, 10.442, 14.802], [6.679, 0.792, 18.1], [2.67, 6.004, 23.68], [10.106, 7.899, 19.515], [10.361, 2.502, 23.629], [8.438, 7.528, 18.559], [7.922, 5.998, 23.681], [2.663, 9.503, 23.684], [10.315, 7.755, 21.672], [9.066, 7.751, 23.259], [6.446, 2.209, 15.844], [6.479, 9.499, 22.159], [0.796, 7.959, 17.929], [9.067, 0.748, 23.261], [0.41, 5.977, 19.868], [7.592, 4.246, 21.87], [5.868, 7.993, 17.759], [1.03, 9.474, 20.04], [3.813, 0.75, 23.259], [5.065, 0.749, 21.674], [7.594, 0.747, 21.873], [2.472, 2.583, 18.032], [5.066, 7.748, 21.672], [3.813, 7.752, 23.256], [3.816, 4.251, 23.261], [10.409, 0.782, 19.541], [2.836, 8.362, 16.606], [0.871, 3.834, 17.696], [1.23, 6.004, 22.153], [7.508, 9.329, 17.884], [9.074, 2.296, 19.23], [6.48, 5.998, 22.158], [7.593, 7.75, 21.871], [5.065, 4.25, 21.676], [10.317, 0.75, 21.673], [9.082, 9.855, 19.226], [10.362, 6.003, 23.626], [2.494, 6.263, 17.343], [4.05, 0.208, 17.813], [3.841, 2.32, 19.48], [2.343, 7.754, 21.865], [2.345, 0.754, 21.868], [3.211, 7.34, 18.955], [6.479, 2.496, 22.159], [5.005, 0.844, 16.161], [1.227, 9.504, 22.154], [1.059, 2.581, 20.01], [5.14, 0.686, 19.558], [10.357, 9.504, 23.629], [1.23, 2.502, 22.156], [2.668, 2.503, 23.685], [6.11, 4.054, 17.784], [8.817, 4.518, 17.926], [6.366, 9.458, 19.992], [5.896, 5.973, 19.923], [5.104, 9.499, 23.627], [9.067, 4.248, 23.257], [5.11, 2.499, 23.633], [5.112, 6.003, 23.632], [7.915, 9.5, 23.692], [2.344, 4.252, 21.87], [3.323, 4.583, 18.401], [10.251, 4.096, 19.387], [10.316, 4.248, 21.671], [2.476, 9.357, 18.391], [8.887, 9.465, 16.479], [3.816, 9.578, 19.926], [6.381, 9.836, 15.894], [5.237, 4.201, 15.413], [9.974, 4.383, 15.977], [8.444, 9.269, 12.793], [2.632, 5.673, 13.993], [9.026, 2.308, 16.319], [2.106, 1.043, 14.426], [1.071, 5.945, 15.902], [1.378, 0.72, 18.076], [10.446, 8.04, 15.82], [8.884, 6.414, 15.508], [4.732, 8.166, 15.445], [7.161, 6.082, 17.538], [0.29, 9.506, 11.727], [8.252, 0.65, 15.011], [5.866, 8.768, 12.388]]}, "structure_after_r2SCAN": {"cell_angstrom": [10.5, 10.5, 29.0], "elements": "Si Si O O O O Si Si O Si Si Si O O Si O O O O O Si Si Si O Si Si O O Si Si O Si O O O O O Si Si O O O O O O O O O O O Si O Si O O O Si O O O Si O O O O O O O O Si Si O O O O O Hf Hf Hf O O O Hf O O O O O Hf O Hf O Hf O O O O Hf O O Hf O Hf Hf Hf O O Hf Hf O Hf O O O O O Hf O O O O O Hf Hf Hf O Hf O Hf O O O O O O Hf O O O O O Hf O Hf O O O Ca Y O Ca O Ca O O Y O Y Ca O Y O", "tags": "111011101000100000101010100111110001000011100110010010100101111001100101112111111212122221212121122212221112112222121112212121122211112222221121111111111111111111", "positions_angstrom": [[10.098, 8.953, 12.916], [8.113, 1.072, 9.271], [1.854, 5.719, 9.637], [2.651, 1.291, 7.304], [3.62, 7.552, 13.347], [8.176, 1.82, 13.018], [4.348, 7.985, 11.998], [8.625, 1.405, 6.195], [7.586, 6.681, 12.703], [2.862, 2.906, 7.235], [1.826, 6.92, 8.588], [10.411, 3.842, 6.145], [4.791, 4.881, 13.204], [6.499, 3.457, 7.468], [7.624, 4.631, 7.512], [4.256, 3.054, 6.313], [7.015, 5.874, 6.688], [8.949, 10.359, 5.772], [4.7, 6.645, 11.129], [7.37, 8.236, 5.647], [0.305, 0.389, 10.902], [3.783, 0.12, 7.342], [2.39, 4.246, 9.993], [3.461, 9.398, 6.311], [7.332, 8.126, 11.973], [7.291, 8.768, 8.853], [8.755, 1.414, 7.838], [7.812, 4.321, 13.95], [8.558, 3.33, 12.857], [7.392, 3.91, 10.25], [0.632, 1.394, 12.151], [4.815, 5.083, 11.642], [2.096, 7.242, 5.442], [6.136, 8.044, 7.963], [7.091, 1.838, 5.709], [2.112, 3.151, 13.414], [9.135, 4.276, 7.058], [0.604, 6.722, 5.929], [6.324, 7.329, 6.499], [3.176, 3.6, 8.693], [10.439, 9.989, 14.134], [0.092, 7.515, 13.361], [7.311, 2.347, 9.821], [7.843, 4.937, 9.076], [9.776, 2.42, 5.563], [7.513, 8.099, 10.341], [1.637, 8.341, 9.32], [1.421, 3.504, 6.728], [3.222, 7.095, 7.764], [8.499, 4.007, 11.401], [3.409, 7.758, 6.286], [8.639, 8.682, 7.894], [7.632, 5.966, 14.175], [4.869, 7.239, 5.777], [3.43, 9.039, 11.168], [10.0, 7.893, 5.664], [8.78, 8.806, 6.245], [1.666, 0.331, 10.026], [7.026, 10.352, 9.101], [5.978, 4.35, 10.823], [0.963, 2.989, 12.333], [6.336, 6.24, 15.069], [1.15, 3.495, 10.778], [5.224, 0.85, 7.117], [3.758, 9.966, 8.803], [10.171, 3.613, 13.201], [3.442, 4.374, 11.165], [0.204, 5.249, 5.308], [0.657, 6.54, 7.546], [2.624, 9.519, 9.855], [5.748, 2.313, 6.596], [9.42, 0.764, 10.184], [3.771, 5.78, 15.748], [6.268, 2.338, 19.68], [7.891, 2.298, 23.328], [3.393, 2.204, 15.994], [7.594, 2.44, 17.392], [4.979, 3.901, 19.162], [4.973, 7.658, 19.261], [3.915, 10.295, 14.473], [6.678, 0.598, 17.771], [2.641, 5.803, 23.321], [10.073, 7.706, 19.181], [10.332, 2.301, 23.27], [8.413, 7.327, 18.229], [7.893, 5.797, 23.323], [2.634, 9.302, 23.325], [10.286, 7.554, 21.314], [9.037, 7.55, 22.9], [6.428, 2.009, 15.516], [6.45, 9.298, 21.8], [0.767, 7.756, 17.614], [9.038, 0.547, 22.902], [0.399, 5.772, 19.503], [7.563, 4.045, 21.511], [5.824, 7.807, 17.436], [1.004, 9.285, 19.692], [3.784, 0.549, 22.901], [5.036, 0.548, 21.316], [7.566, 0.546, 21.514], [2.44, 2.388, 17.732], [5.037, 7.547, 21.314], [3.784, 7.551, 22.898], [3.787, 4.05, 22.902], [10.379, 0.579, 19.185], [2.793, 8.177, 16.314], [0.845, 3.648, 17.355], [1.201, 5.803, 21.794], [7.474, 9.13, 17.561], [9.057, 2.086, 18.879], [6.451, 5.797, 21.799], [7.564, 7.549, 21.512], [5.036, 4.048, 21.317], [10.288, 0.549, 21.315], [9.059, 9.654, 18.885], [10.333, 5.802, 23.268], [2.421, 6.054, 17.092], [4.032, 0.013, 17.475], [3.825, 2.111, 19.146], [2.314, 7.554, 21.506], [2.316, 0.552, 21.509], [3.169, 7.153, 18.655], [6.45, 2.295, 21.801], [4.973, 0.656, 15.822], [1.198, 9.303, 21.795], [1.042, 2.376, 19.649], [5.126, 0.488, 19.206], [10.328, 9.303, 23.27], [1.201, 2.302, 21.797], [2.639, 2.302, 23.326], [6.059, 3.846, 17.451], [8.772, 4.31, 17.613], [6.341, 9.254, 19.647], [5.881, 5.773, 19.565], [5.075, 9.298, 23.268], [9.038, 4.047, 22.898], [5.081, 2.298, 23.274], [5.083, 5.802, 23.274], [7.886, 9.298, 23.333], [2.315, 4.051, 21.511], [3.265, 4.376, 18.131], [10.217, 3.89, 19.039], [10.287, 4.048, 21.312], [2.451, 9.173, 18.062], [8.852, 9.267, 16.165], [3.795, 9.388, 19.59], [6.346, 9.642, 15.584], [5.148, 4.003, 15.197], [9.959, 4.204, 15.66], [8.418, 9.113, 12.726], [2.555, 5.567, 13.783], [9.006, 2.112, 15.982], [2.044, 0.879, 14.252], [1.031, 5.778, 15.614], [1.342, 0.525, 17.707], [10.419, 7.845, 15.536], [8.869, 6.212, 15.214], [4.724, 7.962, 15.235], [7.11, 5.875, 17.291], [0.2, 9.405, 11.498], [8.201, 0.425, 14.709], [5.831, 8.647, 12.339]]}, "run_times": ["melt and quench of 2 cells with the learned potential PET-MAD, 64 runs (162 atoms): 2,284 to 5,014 s each on 4 vCPUs (AMD EPYC, Intel Xeon).", "r²SCAN relaxation, 128 runs (162 atoms): 101 to 951 s each on 16 vCPUs (AMD EPYC, Intel Xeon).", "HSE06 single point, 4 runs (162 atoms): 421 to 576 s each on 16 vCPUs (AMD EPYC)."]}